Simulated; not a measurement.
{"formula": "MgNb4O10", "space_group": "P1", "property": "refractive index and optical absorption", "method": {"name": "r²SCAN by independent particles, moved to HSE06's gap, without excitons, local fields, phonons or spin–orbit coupling", "program": "dft", "known_error": "In our tests on 54 crystals with direct gaps over 1.2 eV, it missed the refractive index measured below the gap by 3% on average, while Abbe numbers were about a quarter too high, and absorption near the edge was often only half the measured."}, "notes": ["The onsets share the error of HSE06's gap. In our tests on 150 semiconductors to which it gave 1 to 4 eV, HSE06 missed the measured gap by 0.3 eV on average, and was up to about 1 eV too narrow in ionic ones.", "Coordinates of k are in the reciprocal axes of the conventional cell."], "caution": "Some of these results are doubtful; see the notes after them.", "structure": {"cell": {"a": 5.039, "b": 5.611, "c": 6.911, "alpha": 76.69, "beta": 69.39, "gamma": 89.98}, "sites": [["Mg", "1a", 0, 0, 0], ["Nb", "1a", 0.1622, 0.4451, 0.6221], ["Nb", "1a", 0.3568, 0.8458, 0.2816], ["Nb", "1a", 0.6343, 0.9207, 0.6843], ["Nb", "1a", 0.8944, 0.3804, 0.2153], ["O", "1a", 0.009, 0.7988, 0.5483], ["O", "1a", 0.1008, 0.6855, 0.1521], ["O", "1a", 0.1835, 0.1491, 0.1722], ["O", "1a", 0.3172, 0.1258, 0.7226], ["O", "1a", 0.419, 0.6434, 0.714], ["O", "1a", 0.506, 0.4953, 0.3419], ["O", "1a", 0.6363, 0.0183, 0.3374], ["O", "1a", 0.6565, 0.8931, 0.9551], ["O", "1a", 0.8968, 0.2857, 0.5337], ["O", "1a", 0.8962, 0.3755, 0.944]], "relaxed_in": "r²SCAN", "starting_structure": "a calculated one from the Materials Project"}, "values": {"refractive_index_at_long_wavelengths": 2.74, "electronic_permittivity": 7.49, "refractive_index_at_589_nm": 2.79, "refractive_index_at_589_nm_by_polarisation": {"at 19° from c": 2.52, "at 43° from a": 2.84, "at 30° from b": 3.06}, "birefringence_at_long_wavelengths": 0.621, "birefringence_at_589_nm": 0.541, "abbe_number": null, "onset_of_direct_absorption_at_1_per_μm_eV": 1.33, "onset_above_band_gap_eV": 0.06, "onset_of_direct_absorption_at_10_per_μm_eV": 1.75, "direct_absorption_at_589_nm_per_μm": 25, "efficiency_of_an_ideal_solar_cell_0.5_μm_thick_by_direct_absorption_percent": 31.3}, "ground_state": {"method": "r²SCAN", "program": "dft", "energy_above_hull_meV_per_atom": 73, "magnetic_order": "none"}, "notes_on_the_results": {"notes": ["Every transition is moved up by 0.72 eV, which makes the least direct gap 1.33 eV, as in HSE06. The band gap in HSE06 is 1.27 eV, and without phonons nothing is absorbed between the two.", "The transition across r²SCAN's least direct gap, at a point near k = (0.17, 0.14, −0.35), is weak: its Kane energy 2|p|²/m is 0.11 eV, as a mean over polarisations. No transition at that point up to 3.0 eV higher has a mean Kane energy of 1 eV.", "Some polarisation reaches 1 per μm at 1.33 eV, and at 1.59 eV all of them do, a spread of 0.27 eV. The first polarisation lies at 48° from c and the last at 33° from a, 82° apart.", "Up to 8 eV, the mean ε₂, smoothed, has peaks of 6.7 at 2.0 eV, 4.0 at 4.4 eV and 7.1 at 6.0 eV.", "Light of 589 nm lies above the direct gap, so the index there is the real part of a complex one, which we haven't tested and which can change fast with the wavelength. The mean index doesn't rise from 656 nm to 486, where it is 3.27 and 2.07, so it has no Abbe number.", "Sunlight (AM1.5G) offers 36.9 mA/cm² above the band gap of 1.27 eV, of which a film 500 nm thick on a mirror, with no reflection at its front, absorbs 35.1 by direct transitions. With only the radiative loss of a perfect absorber with that gap, a film's efficiency would be 31.3%. That is as uncertain as the absorption near the edge.", "The shift exceeds the gap that it corrects, so the strength of the absorption near the edge is uncertain.", "The remaining notes are on the crystal's structure and ground state.", "Learned potentials relaxed some other structures of this formula and put them higher, and DFT didn't calculate them, so one may still be lower.", "At its size, the gap in r²SCAN is typically 20 to 40% too narrow, by our tests, and can be under half the real one."]}, "run_times": {"this_property": ["HSE06 single point with band energies (15 atoms, 96 k-points, bands at 3 k-points): 3.5 min on 16 vCPUs (AMD EPYC).", "r²SCAN single point with independent-particle optics, 2 runs (15 atoms, 200 k-points): 24 s (1 k-point for the optics, 40 empty bands) and 3.1 min (61 empty bands) on 16 vCPUs (AMD EPYC).", "Together these used 1.9 vCPU-hours."]}}